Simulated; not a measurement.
{"material": "amorphous Al₅₈Mg₄₂ oxide", "family": "amorphous high-κ oxides", "design": {"base": "Al", "second": "Mg", "second_percent": 42, "third": null, "third_percent": 0, "fourth": null, "fourth_percent": 0, "nitrogen": 0}, "nominal_atomic_percent": {"Al": 25.33, "Mg": 18.34, "O": 56.33}, "method": "One cell of this glass, which learned potentials quenched from the melt and DFT then relaxed. One cell's values scatter about the glass's. Springs kept the hot anions from pairing. So fast a quench leaves more disorder than a real glass has, and the composition may really crystallise or unmix. VASP then calculated the cells in r²SCAN+rVV10 at one k-point, without spin. A cell counts as relaxed if no force is over 0.15 eV/Å. A learned potential proposes how the ions follow a strain or a field, and directions in which it slides are pinned. That can leave one cell's modulus a fifth too high. The moduli are Voigt's averages, an upper bound. Neighbours are counted within 1.32 times the cation's usual distance to its three nearest anions, and their means are over the cations. The mean bond length averages each kind of bond's median. The formation energy is from the elements' crystals and molecules, whose runs had their own cutoff and k-meshes, with no correction. The electrons' responses are plain r²SCAN's. The spectrum is of independent electrons on a finer mesh, with the empty bands raised by HSE06's shift. Tauc's line is fitted where α is 30,000 to 200,000 per cm, and no gap is given where it ends well below the cells' lowest transitions. The index is at 633 nm, from ε∞ in a finite field, with that spectrum's dispersion.", "check_against_measurements": {"summary": "Against measurements on dense films and bulk glasses of oxides and oxynitrides, this method's mean error, and its root-mean-square error in a change, were: density 1% low and 5% (45 cases); Young's modulus 18% low and 21% (29 cases); index 1% high and 3% (34 cases); dielectric constant κ 3% low and 37% (76 cases); Tauc gap 13% low and 23% (31 cases, and 1 with no value). Over amorphous materials of all sorts, they were 1% high and 2% for 50 bond lengths, and 1% high and 13% for 53 coordination numbers. No formation energy or thermal conductivity was compared.", "properties": {"density": {"bar": "met", "least_change_taken_as_resolved": "12%"}, "Young's modulus": {"bar": "missed, with an error in a change of 21% (23% among films), against a bar of 11% and 64% for predicting no change", "least_change_taken_as_resolved": "26%"}, "refractive index": {"bar": "missed, with an error in a change of 4.1% among films, against a bar of 3.5% and 19% for predicting no change", "least_change_taken_as_resolved": "7%"}, "dielectric constant κ": {"bar": "missed, with an error in a change of 37% (45% among films), against a bar of 15% and 90% for predicting no change", "least_change_taken_as_resolved": "57%"}, "Tauc gap": {"bar": "missed, with an error in a change of 23%, against a bar of 9% and 39% for predicting no change", "least_change_taken_as_resolved": "26%"}, "mean bond length": {"bar": "missed, with an error in a change of 2.7% among films, against a bar of 2% and 22% for predicting no change", "least_change_taken_as_resolved": "4%"}, "mean coordination number": {"bar": "missed, with an error in a change of 13% (15% among films), against a bar of 10% and 69% for predicting no change", "least_change_taken_as_resolved": "17%"}}}, "atoms_in_the_cell": {"Al": 26, "Mg": 19, "O": 58}, "density_g_per_cm3": 3.126, "youngs_modulus_gpa": 141.149, "mean_coordination": 4.689, "mean_bond_length_angstrom": 1.915, "formation_energy_ev_per_atom": -3.096, "bulk_modulus_gpa": 112.333, "shear_modulus_gpa": 54.684, "failures": [], "structure_from_the_learned_potential": {"cubic_cell_side_angstrom": 10.364, "positions_angstrom": {"Al": [[6.046, 6.747, 4.26], [6.416, 1.889, 10.21], [7.073, 10.036, 4.513], [2.754, 5.619, 0.705], [9.02, 0.54, 6.258], [3.287, 9.772, 8.064], [2.826, 8.393, 0.512], [3.55, 0.826, 1.047], [4.463, 9.064, 5.37], [0.583, 9.031, 8.229], [1.812, 1.211, 3.694], [10.008, 5.768, 0.293], [1.708, 0.053, 5.981], [9.205, 2.589, 4.286], [9.365, 2.837, 7.451], [9.181, 2.882, 1.104], [9.231, 5.741, 7.57], [0.722, 0.276, 0.365], [3.485, 2.764, 6.159], [1.453, 6.203, 8.257], [8.894, 5.717, 4.491], [3.221, 7.394, 3.336], [4.455, 3.784, 8.731], [0.929, 4.097, 2.752], [1.797, 2.05, 8.718], [8.171, 7.727, 2.601]], "Mg": [[8.13, 0.579, 2.078], [9.758, 9.024, 4.653], [1.404, 5.296, 5.461], [4.617, 3.587, 1.335], [7.163, 4.421, 9.286], [5.863, 9.353, 9.862], [0.374, 8.205, 2.258], [5.498, 9.128, 2.392], [8.833, 0.998, 9.445], [6.608, 4.13, 6.218], [7.13, 7.884, 6.801], [4.005, 4.716, 3.828], [4.052, 5.973, 6.144], [4.795, 6.736, 8.678], [5.947, 1.181, 7.241], [5.016, 1.581, 3.903], [8.065, 7.605, 10.048], [5.67, 6.41, 1.208], [6.968, 4.082, 3.005]], "O": [[4.76, 6.548, 2.93], [6.273, 4.652, 0.791], [4.894, 10.228, 8.381], [10.003, 2.17, 5.957], [8.247, 4.159, 7.548], [9.041, 9.33, 2.655], [4.218, 9.528, 0.801], [0.105, 2.461, 8.767], [2.558, 4.571, 2.225], [5.588, 0.052, 5.48], [1.555, 9.477, 1.292], [5.816, 2.628, 8.746], [6.575, 7.825, 8.737], [8.124, 3.983, 4.777], [10.212, 4.3, 1.281], [0.5, 5.065, 7.224], [9.801, 1.266, 0.946], [0.115, 9.774, 6.622], [1.974, 0.574, 7.767], [3.979, 6.932, 0.138], [2.628, 1.469, 5.308], [5.352, 7.62, 5.875], [2.274, 8.744, 9.113], [2.222, 7.204, 1.86], [8.073, 9.367, 5.928], [10.092, 9.861, 9.47], [0.595, 2.436, 3.317], [7.5, 6.041, 3.263], [0.107, 4.848, 4.102], [8.442, 0.931, 4.572], [8.168, 1.338, 7.589], [2.166, 1.303, 10.31], [9.404, 7.154, 1.159], [6.806, 8.341, 3.827], [2.679, 6.604, 4.739], [3.085, 2.963, 7.907], [8.382, 6.42, 6.161], [3.611, 4.31, 10.178], [5.173, 3.359, 3.135], [5.555, 5.267, 5.052], [6.369, 0.402, 2.995], [3.954, 8.944, 3.693], [8.329, 2.667, 2.593], [6.815, 7.999, 1.204], [4.921, 1.816, 0.696], [5.22, 2.571, 6.028], [1.082, 10.085, 4.297], [2.99, 4.22, 5.433], [7.203, 0.325, 0.026], [1.3, 5.881, 10.02], [0.09, 7.369, 8.056], [5.476, 5.043, 7.994], [3.213, 1.261, 2.69], [3.038, 9.237, 6.384], [8.77, 5.803, 9.374], [7.992, 2.804, 10.185], [9.638, 7.278, 3.85], [3.074, 6.38, 7.754]]}}, "structure_relaxed_by_dft": {"cubic_cell_side_angstrom": 10.357, "positions_angstrom": {"Al": [[6.05, 6.742, 4.259], [6.412, 1.885, 10.194], [7.069, 10.034, 4.505], [2.748, 5.618, 0.697], [9.012, 0.543, 6.257], [3.281, 9.765, 8.058], [2.819, 8.39, 0.515], [3.546, 0.824, 1.043], [4.453, 9.058, 5.366], [0.58, 9.02, 8.228], [1.806, 1.2, 3.685], [9.998, 5.768, 0.299], [1.699, 0.055, 5.979], [9.206, 2.586, 4.283], [9.368, 2.845, 7.446], [9.171, 2.886, 1.108], [9.229, 5.748, 7.567], [0.715, 0.275, 0.372], [3.482, 2.757, 6.149], [1.455, 6.191, 8.252], [8.894, 5.708, 4.495], [3.218, 7.383, 3.332], [4.451, 3.782, 8.718], [0.93, 4.094, 2.752], [1.798, 2.052, 8.716], [8.171, 7.722, 2.607]], "Mg": [[8.124, 0.578, 2.07], [9.744, 9.009, 4.664], [1.413, 5.294, 5.462], [4.614, 3.585, 1.327], [7.158, 4.414, 9.276], [5.865, 9.343, 9.859], [0.374, 8.206, 2.273], [5.496, 9.129, 2.388], [8.838, 1.011, 9.439], [6.608, 4.132, 6.219], [7.119, 7.883, 6.806], [4.017, 4.704, 3.828], [4.056, 5.962, 6.144], [4.795, 6.727, 8.677], [5.941, 1.173, 7.229], [5.018, 1.58, 3.891], [8.068, 7.615, 10.049], [5.668, 6.413, 1.201], [6.963, 4.078, 3.014]], "O": [[4.759, 6.537, 2.928], [6.259, 4.658, 0.771], [4.897, 10.203, 8.369], [9.999, 2.169, 5.954], [8.243, 4.162, 7.546], [9.027, 9.328, 2.66], [4.216, 9.521, 0.798], [0.102, 2.451, 8.767], [2.557, 4.572, 2.222], [5.579, 0.051, 5.466], [1.552, 9.471, 1.298], [5.812, 2.625, 8.73], [6.571, 7.808, 8.743], [8.126, 3.98, 4.776], [10.197, 4.306, 1.29], [0.502, 5.046, 7.226], [9.791, 1.269, 0.948], [0.106, 9.772, 6.626], [1.97, 0.576, 7.763], [3.977, 6.933, 0.139], [2.611, 1.47, 5.302], [5.347, 7.614, 5.874], [2.266, 8.74, 9.115], [2.223, 7.193, 1.855], [8.06, 9.363, 5.93], [10.08, 9.847, 9.472], [0.588, 2.435, 3.319], [7.504, 6.038, 3.258], [0.114, 4.847, 4.103], [8.433, 0.936, 4.573], [8.164, 1.348, 7.588], [2.163, 1.299, 10.305], [9.4, 7.157, 1.166], [6.803, 8.334, 3.821], [2.677, 6.61, 4.746], [3.088, 2.955, 7.895], [8.37, 6.416, 6.158], [3.603, 4.309, 10.165], [5.175, 3.351, 3.124], [5.56, 5.262, 5.047], [6.366, 0.403, 2.986], [3.96, 8.93, 3.683], [8.32, 2.664, 2.597], [6.811, 8.001, 1.203], [4.917, 1.813, 0.687], [5.216, 2.569, 6.015], [1.074, 10.071, 4.297], [2.996, 4.217, 5.423], [7.203, 0.324, 0.012], [1.291, 5.883, 10.013], [0.095, 7.357, 8.027], [5.472, 5.04, 7.975], [3.211, 1.263, 2.687], [3.031, 9.234, 6.377], [8.768, 5.812, 9.369], [7.983, 2.807, 10.183], [9.634, 7.27, 3.853], [3.076, 6.373, 7.748]]}}, "run_times": ["melt and quench on the learned potential PET-MAD-S 1.6 (with VASP's single points, to correct its pressure), 6 runs (101 to 103 atoms): 3,414 to 12,159 s each on 4 vCPUs (AMD EPYC, Intel Xeon).", "r²SCAN+rVV10 relaxation in VASP, 6 runs (101 to 103 atoms): 206 to 512 s each on 16 vCPUs (AMD EPYC, Intel Xeon).", "r²SCAN response to a field in VASP, 4 runs (101 to 103 atoms): 455 to 1,025 s each on 16 vCPUs (AMD EPYC, Intel Xeon).", "r²SCAN+rVV10 force constants in VASP, 4 runs (101 to 103 atoms): 420 to 1,118 s each on 16 vCPUs (AMD EPYC, Intel Xeon).", "r²SCAN+rVV10 elastic constants in VASP, 6 runs (101 to 103 atoms): 484 to 948 s each on 16 vCPUs (AMD EPYC, Intel Xeon).", "HSE06 levels in VASP, 4 runs (101 to 103 atoms): 84 to 243 s each on 16 vCPUs (AMD EPYC, Intel Xeon).", "r²SCAN optical spectrum in VASP, 4 runs (101 to 103 atoms): 249 to 427 s each on 16 vCPUs (AMD EPYC, Intel Xeon)."]}